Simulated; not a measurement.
{"formula": "Nb3Ga2C", "space_group": "P4_132", "property": "optical response and colour of a metal", "method": {"name": "r²SCAN", "program": "dft", "known_error": "In our tests on 21 metals, its reflectance near 633 nm missed the measured one by 4 percentage points in the median, but by 19 to 28 in copper, TiN and AuAl₂, and in an earlier test by 38 in VN."}, "notes": ["The spectrum is that of independent particles, without local fields or spin–orbit coupling. The free electrons' damping isn't calculated, but taken as 0.1 eV. The transitions between bands are smeared by 0.1 eV, and their lifetimes, which would smooth peaks and dips, are left out.", "A reflectance is a flat surface's at normal incidence, and the colour is that of its mirror reflection in daylight. They and ε are means over polarisations. The film is free-standing and has that mean ε, and the sunlight is AM1.5G. The sphere is far smaller than the wavelength, and a value for a range is a mean over photon energy.", "The lowest plasmon is taken as the first energy at which ε₁ rises through zero with an ε₂ under 2, or under 5 if that zero is sharp. The strongest peak of energy loss can lie far higher. Over 8 eV ε₁ often grazes zero, so the plasmon can be many eV wide, and another zero could have counted. Its energy hasn't been tested against measurement."], "values": {"unscreened_plasma_energy_of_free_electrons_eV": 2.03, "lowest_plasmon_eV": 19.3, "interband_onset_eV": null, "reflectance_percent": {"450 nm": 48, "550 nm": 55, "633 nm": 58, "650 nm": 59}, "permittivity_at_633_nm": {"ε1": 1.6, "ε2": 27}, "interband_ε2": {"0.5 eV": 74, "0.75 eV": 38, "1 eV": 29, "1.25 eV": 33, "1.5 eV": 33, "2 eV": 26, "3 eV": 18, "5 eV": 14}, "colour_CIELAB": {"L*": 79, "a*": 0, "b*": 6, "C*": 6}, "sunlight_absorbed_by_an_opaque_piece_percent": 44, "daylight_through_a_10_nm_film_percent": 19, "absorption_of_a_small_sphere_in_water_um2_per_um3": {"400 to 700 nm": 12, "700 to 1350 nm": 3.4}, "mean_interband_ε2_from_800_to_2500_nm": 37}, "structure": {"cell": {"a": 7.058}, "sites": [["Nb", "12d", 0.125, 0.2053, 0.4553], ["Ga", "8c", 0.0693, 0.0693, 0.0693], ["C", "4a", 0.375, 0.375, 0.375]], "relaxed_in": "r²SCAN", "starting_structure": "a guess, made by putting other elements into another crystal's structure, and relaxing or resizing it with learned potentials"}, "ground_state": {"method": "r²SCAN", "program": "dft", "energy_above_hull_meV_per_atom": 30, "magnetic_order": "none"}, "notes_on_the_results": {"notes": ["The mean ε₁ first rises through zero at 0.76 eV, but with an ε₂ of 37 that is too damped to count as a plasmon. The lowest zero that is sharp, or has little loss, is the plasmon at 19.30 eV.", "The mean ε₂ of the transitions between bands is already over 1 at 0.3 eV, the lowest energy that is looked at, so no onset is given. A clear window, in which it stays under 1 just above the plasmon, is looked for only where the plasmon lies under 5 eV.", "The absorption of a small sphere of it in water has no strong, clear peak between 0.5 and 5 eV, but rises to 37 μm² per μm³ by 5 eV. The sphere's plasmon needs ε₁ near −3.5 and a small ε₂."]}, "run_times": {"this_property": ["r²SCAN single point with independent-particle optics (24 atoms, 256 k-points, 306 bands, k·p interpolation between the k-points): 3.6 min on 4 vCPUs (AMD EPYC)."]}}